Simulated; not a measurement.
{"formula": "MgAu2Sn", "space_group": "Pm", "property": "band gap", "method": {"name": "HSE06, without phonons or spin–orbit coupling", "program": "dft", "known_error": "In our tests HSE06 closed several narrow gaps, of up to 0.3 eV, and an optical one of 0.75 eV. A zero can also be false where the real crystal has a lower symmetry."}, "values": {"band_gap_eV": 0.0, "band_gap_with_spin_orbit_eV": null}, "structure": {"cell": {"a": 3.531, "b": 4.293, "c": 5.579, "beta": 107.29}, "sites": [["Mg", "1a", 0, 0, 0], ["Au", "1a", 0.2652, 0, 0.537], ["Au", "1b", 0.4515, 0.5, 0.8886], ["Sn", "1b", 0.7058, 0.5, 0.4005]], "relaxed_in": "r²SCAN", "starting_structure": "a calculated one from the Alexandria database"}, "ground_state": {"method": "r²SCAN", "program": "dft", "energy_above_hull_meV_per_atom": 73, "band_gap_eV": 0.0, "band_gap_with_spin_orbit_eV": 0.0, "magnetic_order": "none"}, "notes_on_the_results": {"notes": ["HSE06 with spin–orbit coupling wasn't run, since so plain a metal would have no gap with it either.", "The remaining notes are on the crystal's structure and ground state.", "Another structure of this formula, one from Alexandria in space group Cmcm, lies 6 meV per atom below the crystal."]}, "run_times": {"this_property": ["HSE06 single point with band energies (4 atoms, 180 k-points, bands at 7 k-points): 16 s on 16 vCPUs (AMD EPYC)."]}}